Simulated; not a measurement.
{"formula": "Mg4HfPt5", "space_group": "P4/mmm", "property": "orbital make-up of the electronic states", "method": {"name": "r²SCAN, with Löwdin's projections of the states", "program": "our DFT code", "known_error": "In our tests on 61 crystals, our DFT code and VASP agreed within 0.05 eV on a centre and 1 point on a share nine times in ten, but another choice of orbitals often changes a share by 10 to 60% of itself, and typically moves a centre by 0.1 eV, or by 0.3 for an early metal's d and 0.7 for a metal's p."}, "notes": ["Our DFT code projects the states on free atoms' orbitals, made orthogonal by Löwdin's method, and our own script averages over energy, so counts and shares are approximate.", "A shell's centre is the mean energy of the middle 80% of its filled states, over all its element's atoms, and its marks are the means around their 10% and 90% points. Its count includes its share of the bonds, so a formally empty shell has one too.", "Energies are from the Fermi level, and states are counted down to −12 eV, or −17 for Hf 5d. A shell may have gaps between its marks, so its centre is a mean and needn't be a level. Weight in a distant band can pull a mark far out, and the centre too.", "Densities of states are of both spins, and are converged to about 5%, except beside narrow peaks and in dips. Those at the Fermi level are averaged over about 0.1 eV, so beside a steep edge they take in its tail.", "These states are calculated without spin–orbit coupling, which would split Hf 5d and Pt 5d."], "caution": "Some of these results are doubtful; see the notes after them.", "values": {"filled_shells": {"Hf 5d": {"electrons_per_atom": 2.9, "centre_eV": -3.69, "lower_mark_eV": -5.9, "upper_mark_eV": -0.6}, "Pt 5d": {"electrons_per_atom": 9.3, "centre_eV": -3.56, "lower_mark_eV": -5.1, "upper_mark_eV": -2.0}}, "states_at_the_fermi_level_per_eV_per_atom": 0.39, "mean_states_per_eV_per_atom_in_ranges_from_the_fermi_level": {"−1.5 to 0 eV": 0.33, "−0.3 to 0 eV": 0.38, "0 to 0.3 eV": 0.38, "0 to 1.5 eV": 0.41}, "shares_at_the_fermi_level_percent": {"Pt 5d": 36, "Hf 5d": 18, "the rest": 46}, "states_at_the_fermi_level_per_eV_per_atom_of_its_element": {"Hf 5d": 0.7, "Pt 5d": 0.28}}, "structure": {"cell": {"a": 3.161, "c": 16.139}, "sites": [["Mg", "2g", 0, 0, 0.2107], ["Mg", "2g", 0, 0, 0.4036], ["Hf", "1a", 0, 0, 0], ["Pt", "1d", 0.5, 0.5, 0.5], ["Pt", "2h", 0.5, 0.5, 0.106], ["Pt", "2h", 0.5, 0.5, 0.3072]], "relaxed_in": "r²SCAN", "starting_structure": "a calculated one from the Alexandria database"}, "ground_state": {"method": "r²SCAN", "program": "our DFT code", "energy_above_hull_meV_per_atom": 48, "magnetic_order": "none"}, "notes_on_the_results": {"notes": ["Within 1.5 eV of the Fermi level the density of states, per eV and atom and averaged over about 0.1 eV, is highest (0.53) at +0.70 eV. Within 1.5 eV of the Fermi level it is lowest (0.24) at −0.95 eV.", "The rest of the states lies in shells that aren't named, such as most elements' outer s, or in no orbital, as between the atoms. At the Fermi level it is so large that the named shells are a poor description. Most metals' empty p shells aren't projected on, so their neighbours' counts and shares take in part of that weight.", "The remaining notes are on the crystal's structure and ground state.", "Started from a learned potential's guess instead, DFT relaxes the crystal into another form, with space group P4/mmm and 16.23 Å³ per atom, which is 12 meV per atom lower, and which the energy above the hull doesn't count."]}, "run_times": {"this_property": ["Our DFT code, r²SCAN single point with density of states (10 atoms, 363 k-points, 1,764-point k-mesh for the density of states): 17 s on 16 vCPUs (AMD EPYC)."]}}